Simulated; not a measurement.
{"formula": "ZnAlAsS", "space_group": "R3m", "property": "point defect", "of": {"defect": "O on As's site"}, "method": {"name": "HSE06 supercell at one k-point, with the atoms held where r²SCAN left them after a search in PBEsol, and corrected for its size", "program": "VASP 6.6.1, with our DFT code for the band gap and the permittivities, and pydefect 0.10.1 for the correction", "known_error": "Twenty donors' levels were 0.13 eV from measured ones on average, but the eight deeper than 0.1 eV were 0.3 off and the worst 1.2."}, "notes": ["Charges from +1 to −1 were calculated, in a supercell of 48 atoms whose images lie 10.4 Å apart. There, at one mean-value k-point, away from Γ, VASP relaxed ten defect structures with PBEsol, and then, with r²SCAN, the best at each charge that the defect held. A relaxation stops, often at its first step in the second functional, once it is predicted to gain under 4 meV more in the first or 8 meV in the second, and that gain is counted. One that runs out of steps may have up to 50 meV left. The size correction (after Kumagai and Oba) uses a static permittivity of 9.5 to 9.9 by axis.", "Only the nearest neighbours are listed, so longer bonds may be left out.", "The remaining notes are on the crystal's structure and ground state.", "The gap in r²SCAN is typically 20 to 30% too narrow, by our tests."], "values": {"host_band_gap_eV": 2.27, "stable_charges": [1, -1], "transition_levels": [{"charges": "+1/-1", "above_valence_band_eV": 1.72, "below_conduction_band_eV": 0.55}]}, "structure": {"cell": {"a": 3.932, "c": 19.068}, "sites": [["Zn", "3a", 0, 0, 0], ["Al", "3a", 0, 0, 0.4972], ["As", "3a", 0, 0, 0.8733], ["S", "3a", 0, 0, 0.3762]], "relaxed_in": "r²SCAN", "starting_structure": "a calculated one from the Alexandria database"}, "ground_state": {"method": "r²SCAN", "program": "our DFT code", "energy_above_hull_meV_per_atom": 3, "magnetic_order": "none"}, "notes_on_the_results": {"notes": ["VASP then ran HSE06 on four of the defect's structures and on the perfect cell, with the atoms held. Those are the states that were stable in r²SCAN or might become so, and the hybrid hasn't tested any other charge. The valence-band top is the perfect cell's highest level, moved by r²SCAN's step from its k-point to the true top, and the gap of 2.3 eV is HSE06's by our DFT code.", "As the Fermi level rises through the gap, the defect's charge goes from +1 to −1. (+1/−1) lies 1.72 eV above the valence-band top and 0.55 eV below the conduction-band bottom. It takes more than one electron at once (negative U), and there the charge 0 lies 0.20 eV higher.", "Counting from the valence-band top, the study from r²SCAN's energies, in the same gap, has (+1/−1) at 1.63 eV.", "At a charge of +1, it has 3 Al at 1.89 to 1.92 Å, where As had 3 Al at 2.41 Å and 1 Zn at 2.42 Å (of which 1 Zn is now 3.78 Å away), and lies 0.7 Å off the site, and one Zn atom has moved 0.7 Å away from the defect's site. At a charge of −1, it has 3 Al at 1.84 to 1.97 Å, where As had 3 Al at 2.41 Å and 1 Zn at 2.42 Å (of which 1 Zn is now 3.07 Å away), and lies 0.9 Å off the site, and one Al atom has moved 0.9 Å towards the defect's site."]}, "run_times": {"this_property": ["Our DFT code, r²SCAN single point (4 atoms, 108 k-points): 5 s on 4 vCPUs (AMD EPYC).", "Our DFT code, HSE06 single point (4 atoms, 108 k-points): 8 s on 16 vCPUs (AMD EPYC).", "Our DFT code, r²SCAN single point with band energies (4 atoms, 256 k-points, bands at 4 k-points): 6 s on 4 vCPUs (AMD EPYC).", "Our DFT code, r²SCAN DFPT Γ-point phonons, permittivity and Born charges with their ground state (4 atoms, 196 k-points, further k-points of its own for the field's response): 27 s on 4 vCPUs (AMD EPYC).", "pydefect, finite-size charge corrections, 14 runs: 2 to 3 s each on 4 vCPUs, summing to 29 s.", "Its runs, timed or not, include those on the perfect crystal, and the semilocal search for the defect's structures."]}}